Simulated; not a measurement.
{"formula": "Li5VO(PO4)2", "space_group": "Ibam", "property": "infrared spectrum", "method": {"name": "r²SCAN+U (U = 1 eV on V), from the harmonic vibrations at Γ and the Born charges, with those charges from Berry phases, and with the electronic permittivity in HSE06", "program": "dft", "known_error": "In our tests of r²SCAN on 200 measured infrared and Raman lines of 41 crystals, half of the frequencies were within 1.6% and nine in ten within 7%, soft ones worst, but no intensity was compared with a measurement; none of those tests was on a magnet."}, "notes": ["In our tests HSE06's electronic permittivity was 5% below the measured one in MnO, and 7 to 25% below PBEsol+U's in four oxides.", "By symmetry, the optical modes are 11Ag + 15B1g + 11B2g + 11B3g, seen in Raman spectra alone; 12B1u + 15B2u + 15B3u, seen in infrared spectra alone; and 9Au, seen in neither.", "Only a few kinds of bond are examined in naming a mode's motion, so it may also stretch others.", "The lines are at their harmonic, transverse frequencies, and a negative one is imaginary. Stability away from Γ wasn't calculated. Intensities are areas, averaged over directions and for a mole of the formula as it's written. A relative one has the largest as 100, and is null where symmetry forbids the line. Brackets give the direction of the field that is absorbed. Only the main shares of the kinetic energy are given.", "The remaining notes are on the crystal's structure and ground state.", "In our tests on oxides, the gap in r²SCAN with a U missed measured ones by 0.5 eV on average, and was about as often too wide as too narrow.", "r²SCAN+U can choose the wrong magnetic order, or give one to a crystal that really has none.", "With a U, an order of the d orbitals can distort a crystal far more than it really does."], "caution": "Some of these results are doubtful; see the notes after them.", "values": {"infrared_active_lines": 42, "strongest_line_cm-1": null, "as_calculated_for_the_unstable_structure": {"strongest_line_cm-1": 1042, "its_intensity_km_per_mol": 1457, "total_intensity_km_per_mol": 12447, "highest_polar_longitudinal_frequency_cm-1": 1137, "lines": [{"frequency_cm-1": -112, "symmetry": "B1u (∥ c)", "relative_intensity": 32, "raman_active": false, "kinetic_energy": "Li 77%, O 17%"}, {"frequency_cm-1": -71, "symmetry": "B1u (∥ c)", "relative_intensity": 4, "raman_active": false, "kinetic_energy": "Li 64%, O 35%"}, {"frequency_cm-1": -48, "symmetry": "B2g", "relative_intensity": null, "raman_active": true, "kinetic_energy": "Li 66%, O 30%"}, {"frequency_cm-1": -39, "symmetry": "B1g", "relative_intensity": null, "raman_active": true, "kinetic_energy": "Li 75%, O 24%"}, {"frequency_cm-1": 43, "symmetry": "B3g", "relative_intensity": null, "raman_active": true, "kinetic_energy": "Li 61%, O 34%"}, {"frequency_cm-1": 110, "symmetry": "B3u (∥ a)", "relative_intensity": 3, "raman_active": false, "kinetic_energy": "Li 73%, V 20%"}, {"frequency_cm-1": 119, "symmetry": "B2u (∥ b)", "relative_intensity": 10, "raman_active": false, "kinetic_energy": "Li 76%, V 16%"}, {"frequency_cm-1": 122, "symmetry": "B1g", "relative_intensity": null, "raman_active": true, "kinetic_energy": "Li 62%, O 28%"}, {"frequency_cm-1": 136, "symmetry": "B2g", "relative_intensity": null, "raman_active": true, "kinetic_energy": "O 73%, Li 24%"}, {"frequency_cm-1": 139, "symmetry": "B3g", "relative_intensity": null, "raman_active": true, "kinetic_energy": "O 73%, Li 25%", "motion": "turns PO₄ groups"}, {"frequency_cm-1": 156, "symmetry": "Au", "relative_intensity": null, "raman_active": false, "kinetic_energy": "O 72%, P 26%", "motion": "shifts PO₄ groups"}, {"frequency_cm-1": 169, "symmetry": "Ag", "relative_intensity": null, "raman_active": true, "kinetic_energy": "O 65%, P 35%", "motion": "shifts PO₄ groups"}, {"frequency_cm-1": 175, "symmetry": "B2g", "relative_intensity": null, "raman_active": true, "kinetic_energy": "O 66%, P 22%", "motion": "shifts PO₄ groups"}, {"frequency_cm-1": 175, "symmetry": "B3g", "relative_intensity": null, "raman_active": true, "kinetic_energy": "O 61%, P 21%, Li 17%"}, {"frequency_cm-1": 180, "symmetry": "B2u (∥ b)", "relative_intensity": 0, "raman_active": false, "kinetic_energy": "O 54%, V 25%, P 17%"}, {"frequency_cm-1": 184, "symmetry": "B3u (∥ a)", "relative_intensity": 0, "raman_active": false, "kinetic_energy": "O 55%, V 22%, P 20%", "motion": "shifts PO₄ groups"}, {"frequency_cm-1": 186, "symmetry": "B1g", "relative_intensity": null, "raman_active": true, "kinetic_energy": "O 39%, Li 38%, P 24%"}, {"frequency_cm-1": 193, "symmetry": "B1u (∥ c)", "relative_intensity": 0, "raman_active": false, "kinetic_energy": "O 70%, V 19%", "motion": "turns PO₄ groups"}, {"frequency_cm-1": 194, "symmetry": "Au", "relative_intensity": null, "raman_active": false, "kinetic_energy": "O 79%, V 15%", "motion": "turns PO₄ groups"}, {"frequency_cm-1": 198, "symmetry": "B1g", "relative_intensity": null, "raman_active": true, "kinetic_energy": "Li 41%, O 30%, P 29%", "motion": "shifts PO₄ groups"}, {"frequency_cm-1": 211, "symmetry": "Au", "relative_intensity": null, "raman_active": false, "kinetic_energy": "O 91%", "motion": "turns PO₄ groups"}, {"frequency_cm-1": 224, "symmetry": "B1u (∥ c)", "relative_intensity": 0, "raman_active": false, "kinetic_energy": "O 51%, Li 49%"}, {"frequency_cm-1": 226, "symmetry": "B2u (∥ b)", "relative_intensity": 0, "raman_active": false, "kinetic_energy": "O 67%, P 15%"}, {"frequency_cm-1": 226, "symmetry": "B3u (∥ a)", "relative_intensity": 0, "raman_active": false, "kinetic_energy": "O 67%"}, {"frequency_cm-1": 227, "symmetry": "B2g", "relative_intensity": null, "raman_active": true, "kinetic_energy": "O 82%, Li 18%", "motion": "turns PO₄ groups"}, {"frequency_cm-1": 232, "symmetry": "B3g", "relative_intensity": null, "raman_active": true, "kinetic_energy": "O 82%, Li 18%", "motion": "turns PO₄ groups"}, {"frequency_cm-1": 237, "symmetry": "Ag", "relative_intensity": null, "raman_active": true, "kinetic_energy": "O 76%"}, {"frequency_cm-1": 252, "symmetry": "B1u (∥ c)", "relative_intensity": 28, "raman_active": false, "kinetic_energy": "Li 88%"}, {"frequency_cm-1": 280, "symmetry": "B1u (∥ c)", "relative_intensity": 8, "raman_active": false, "kinetic_energy": "V 51%, O 27%, Li 19%"}, {"frequency_cm-1": 289, "symmetry": "B2u (∥ b)", "relative_intensity": 0, "raman_active": false, "kinetic_energy": "V 66%, Li 18%"}, {"frequency_cm-1": 298, "symmetry": "B1g", "relative_intensity": null, "raman_active": true, "kinetic_energy": "Li 92%"}, {"frequency_cm-1": 304, "symmetry": "B3u (∥ a)", "relative_intensity": 6, "raman_active": false, "kinetic_energy": "V 63%, Li 21%"}, {"frequency_cm-1": 332, "symmetry": "Au", "relative_intensity": null, "raman_active": false, "kinetic_energy": "V 53%, O 27%, Li 20%"}, {"frequency_cm-1": 347, "symmetry": "B3g", "relative_intensity": null, "raman_active": true, "kinetic_energy": "O 59%, Li 34%"}, {"frequency_cm-1": 360, "symmetry": "B2g", "relative_intensity": null, "raman_active": true, "kinetic_energy": "Li 53%, O 42%"}, {"frequency_cm-1": 361, "symmetry": "Ag", "relative_intensity": null, "raman_active": true, "kinetic_energy": "O 84%, P 16%", "motion": "stretches V–O"}, {"frequency_cm-1": 363, "symmetry": "B1g", "relative_intensity": null, "raman_active": true, "kinetic_energy": "O 91%", "motion": "turns PO₄ groups"}, {"frequency_cm-1": 372, "symmetry": "B3u (∥ a)", "relative_intensity": 8, "raman_active": false, "kinetic_energy": "Li 63%, O 29%"}, {"frequency_cm-1": 374, "symmetry": "B2u (∥ b)", "relative_intensity": 15, "raman_active": false, "kinetic_energy": "Li 72%, O 21%"}, {"frequency_cm-1": 386, "symmetry": "B2g", "relative_intensity": null, "raman_active": true, "kinetic_energy": "O 80%, Li 17%"}, {"frequency_cm-1": 390, "symmetry": "B3g", "relative_intensity": null, "raman_active": true, "kinetic_energy": "O 67%, Li 31%"}, {"frequency_cm-1": 393, "symmetry": "B3u (∥ a)", "relative_intensity": 11, "raman_active": false, "kinetic_energy": "O 76%, Li 17%"}, {"frequency_cm-1": 395, "symmetry": "B2u (∥ b)", "relative_intensity": 5, "raman_active": false, "kinetic_energy": "O 88%"}, {"frequency_cm-1": 421, "symmetry": "B3g", "relative_intensity": null, "raman_active": true, "kinetic_energy": "Li 67%, O 33%"}, {"frequency_cm-1": 421, "symmetry": "Ag", "relative_intensity": null, "raman_active": true, "kinetic_energy": "O 72%, Li 27%", "motion": "bends PO₄ groups"}, {"frequency_cm-1": 424, "symmetry": "Au", "relative_intensity": null, "raman_active": false, "kinetic_energy": "O 62%, Li 25%", "motion": "bends PO₄ groups"}, {"frequency_cm-1": 425, "symmetry": "B1u (∥ c)", "relative_intensity": 57, "raman_active": false, "kinetic_energy": "Li 70%, O 26%"}, {"frequency_cm-1": 425, "symmetry": "B2g", "relative_intensity": null, "raman_active": true, "kinetic_energy": "Li 62%, O 38%"}, {"frequency_cm-1": 425, "symmetry": "B3u (∥ a)", "relative_intensity": 42, "raman_active": false, "kinetic_energy": "O 49%, V 44%", "motion": "stretches V–O"}, {"frequency_cm-1": 433, "symmetry": "B2u (∥ b)", "relative_intensity": 20, "raman_active": false, "kinetic_energy": "O 49%, V 41%", "motion": "stretches V–O"}, {"frequency_cm-1": 435, "symmetry": "B1u (∥ c)", "relative_intensity": 0, "raman_active": false, "kinetic_energy": "O 74%, Li 26%", "motion": "bends PO₄ groups"}, {"frequency_cm-1": 435, "symmetry": "Ag", "relative_intensity": null, "raman_active": true, "kinetic_energy": "Li 83%"}, {"frequency_cm-1": 437, "symmetry": "B1g", "relative_intensity": null, "raman_active": true, "kinetic_energy": "O 99%", "motion": "bends PO₄ groups"}, {"frequency_cm-1": 447, "symmetry": "B3u (∥ a)", "relative_intensity": 31, "raman_active": false, "kinetic_energy": "O 72%, Li 22%", "motion": "bends PO₄ groups"}, {"frequency_cm-1": 448, "symmetry": "B2u (∥ b)", "relative_intensity": 46, "raman_active": false, "kinetic_energy": "O 71%, Li 17%", "motion": "bends PO₄ groups"}, {"frequency_cm-1": 459, "symmetry": "Au", "relative_intensity": null, "raman_active": false, "kinetic_energy": "Li 94%"}, {"frequency_cm-1": 467, "symmetry": "B3g", "relative_intensity": null, "raman_active": true, "kinetic_energy": "O 50%, Li 44%"}, {"frequency_cm-1": 468, "symmetry": "B2g", "relative_intensity": null, "raman_active": true, "kinetic_energy": "O 49%, Li 46%"}, {"frequency_cm-1": 478, "symmetry": "B1g", "relative_intensity": null, "raman_active": true, "kinetic_energy": "Li 78%, O 16%"}, {"frequency_cm-1": 497, "symmetry": "B3u (∥ a)", "relative_intensity": 7, "raman_active": false, "kinetic_energy": "Li 77%, O 16%"}, {"frequency_cm-1": 497, "symmetry": "B2u (∥ b)", "relative_intensity": 5, "raman_active": false, "kinetic_energy": "Li 80%"}, {"frequency_cm-1": 502, "symmetry": "B1u (∥ c)", "relative_intensity": 71, "raman_active": false, "kinetic_energy": "O 79%", "motion": "stretches V–O"}, {"frequency_cm-1": 517, "symmetry": "B1g", "relative_intensity": null, "raman_active": true, "kinetic_energy": "Li 94%"}, {"frequency_cm-1": 519, "symmetry": "B1u (∥ c)", "relative_intensity": 3, "raman_active": false, "kinetic_energy": "Li 58%, O 41%"}, {"frequency_cm-1": 525, "symmetry": "B2u (∥ b)", "relative_intensity": 23, "raman_active": false, "kinetic_energy": "Li 62%, O 27%"}, {"frequency_cm-1": 527, "symmetry": "B3u (∥ a)", "relative_intensity": 18, "raman_active": false, "kinetic_energy": "Li 63%, O 25%"}, {"frequency_cm-1": 532, "symmetry": "B2g", "relative_intensity": null, "raman_active": true, "kinetic_energy": "Li 73%, O 27%"}, {"frequency_cm-1": 533, "symmetry": "B3g", "relative_intensity": null, "raman_active": true, "kinetic_energy": "Li 73%, O 27%"}, {"frequency_cm-1": 543, "symmetry": "Au", "relative_intensity": null, "raman_active": false, "kinetic_energy": "O 67%, P 30%", "motion": "bends PO₄ groups"}, {"frequency_cm-1": 549, "symmetry": "Ag", "relative_intensity": null, "raman_active": true, "kinetic_energy": "Li 64%, O 32%"}, {"frequency_cm-1": 580, "symmetry": "B1u (∥ c)", "relative_intensity": 5, "raman_active": false, "kinetic_energy": "O 62%, P 20%, Li 18%", "motion": "bends PO₄ groups"}, {"frequency_cm-1": 589, "symmetry": "B1g", "relative_intensity": null, "raman_active": true, "kinetic_energy": "O 76%, P 20%", "motion": "bends PO₄ groups"}, {"frequency_cm-1": 594, "symmetry": "Au", "relative_intensity": null, "raman_active": false, "kinetic_energy": "Li 49%, O 37%"}, {"frequency_cm-1": 600, "symmetry": "Ag", "relative_intensity": null, "raman_active": true, "kinetic_energy": "O 71%, P 23%", "motion": "bends PO₄ groups"}, {"frequency_cm-1": 605, "symmetry": "Ag", "relative_intensity": null, "raman_active": true, "kinetic_energy": "O 69%, P 23%", "motion": "bends PO₄ groups"}, {"frequency_cm-1": 607, "symmetry": "B1g", "relative_intensity": null, "raman_active": true, "kinetic_energy": "O 99%", "motion": "stretches V–O"}, {"frequency_cm-1": 620, "symmetry": "B3u (∥ a)", "relative_intensity": 6, "raman_active": false, "kinetic_energy": "O 71%, P 17%", "motion": "bends PO₄ groups"}, {"frequency_cm-1": 620, "symmetry": "B2u (∥ b)", "relative_intensity": 7, "raman_active": false, "kinetic_energy": "O 62%, P 18%, Li 16%", "motion": "bends PO₄ groups"}, {"frequency_cm-1": 625, "symmetry": "B3g", "relative_intensity": null, "raman_active": true, "kinetic_energy": "O 58%, Li 29%", "motion": "bends PO₄ groups"}, {"frequency_cm-1": 627, "symmetry": "B2g", "relative_intensity": null, "raman_active": true, "kinetic_energy": "O 59%, Li 29%", "motion": "bends PO₄ groups"}, {"frequency_cm-1": 634, "symmetry": "B1g", "relative_intensity": null, "raman_active": true, "kinetic_energy": "O 74%, P 18%", "motion": "bends PO₄ groups"}, {"frequency_cm-1": 636, "symmetry": "B3u (∥ a)", "relative_intensity": 1, "raman_active": false, "kinetic_energy": "O 60%, Li 22%", "motion": "bends PO₄ groups"}, {"frequency_cm-1": 637, "symmetry": "B2u (∥ b)", "relative_intensity": 0, "raman_active": false, "kinetic_energy": "O 68%", "motion": "bends PO₄ groups"}, {"frequency_cm-1": 940, "symmetry": "B3u (∥ a)", "relative_intensity": 62, "raman_active": false, "kinetic_energy": "O 79%, P 20%", "motion": "stretches P–O"}, {"frequency_cm-1": 957, "symmetry": "B2u (∥ b)", "relative_intensity": 2, "raman_active": false, "kinetic_energy": "O 93%", "motion": "stretches P–O"}, {"frequency_cm-1": 958, "symmetry": "Ag", "relative_intensity": null, "raman_active": true, "kinetic_energy": "O 86%", "motion": "stretches P–O"}, {"frequency_cm-1": 964, "symmetry": "B1g", "relative_intensity": null, "raman_active": true, "kinetic_energy": "O 96%", "motion": "stretches P–O symmetrically"}, {"frequency_cm-1": 977, "symmetry": "Ag", "relative_intensity": null, "raman_active": true, "kinetic_energy": "O 74%, P 26%", "motion": "stretches P–O"}, {"frequency_cm-1": 982, "symmetry": "B2u (∥ b)", "relative_intensity": 96, "raman_active": false, "kinetic_energy": "O 57%, P 42%", "motion": "stretches P–O antisymmetrically"}, {"frequency_cm-1": 987, "symmetry": "B3u (∥ a)", "relative_intensity": 72, "raman_active": false, "kinetic_energy": "O 75%, P 24%", "motion": "stretches P–O"}, {"frequency_cm-1": 1005, "symmetry": "B1g", "relative_intensity": null, "raman_active": true, "kinetic_energy": "O 59%, P 40%", "motion": "stretches P–O antisymmetrically"}, {"frequency_cm-1": 1040, "symmetry": "B1g", "relative_intensity": null, "raman_active": true, "kinetic_energy": "O 56%, P 43%", "motion": "stretches P–O antisymmetrically"}, {"frequency_cm-1": 1042, "symmetry": "B1u (∥ c)", "relative_intensity": 100, "raman_active": false, "kinetic_energy": "O 58%, P 42%", "motion": "stretches P–O antisymmetrically"}, {"frequency_cm-1": 1048, "symmetry": "B2u (∥ b)", "relative_intensity": 39, "raman_active": false, "kinetic_energy": "O 60%, P 39%", "motion": "stretches P–O antisymmetrically"}, {"frequency_cm-1": 1058, "symmetry": "B3u (∥ a)", "relative_intensity": 6, "raman_active": false, "kinetic_energy": "O 57%, P 42%", "motion": "stretches P–O antisymmetrically"}, {"frequency_cm-1": 1073, "symmetry": "Ag", "relative_intensity": null, "raman_active": true, "kinetic_energy": "O 62%, P 37%", "motion": "stretches P–O antisymmetrically"}, {"frequency_cm-1": 1088, "symmetry": "B3g", "relative_intensity": null, "raman_active": true, "kinetic_energy": "O 55%, P 45%", "motion": "stretches P–O antisymmetrically"}, {"frequency_cm-1": 1088, "symmetry": "B2g", "relative_intensity": null, "raman_active": true, "kinetic_energy": "O 55%, P 45%", "motion": "stretches P–O antisymmetrically"}, {"frequency_cm-1": 1108, "symmetry": "Au", "relative_intensity": null, "raman_active": false, "kinetic_energy": "O 60%, P 40%", "motion": "stretches P–O antisymmetrically"}]}}, "structure": {"cell": {"a": 9.172, "b": 9.192, "c": 7.879}, "sites": [["Li", "4a", 0, 0, 0.25], ["Li", "8f", 0.2752, 0, 0.25], ["Li", "8g", 0, 0.2758, 0.25], ["V", "4d", 0.5, 0, 0], ["P", "8j", 0.2086, 0.2083, 0], ["O", "4b", 0.5, 0, 0.25], ["O", "8j", 0.1237, 0.6807, 0], ["O", "8j", 0.1855, 0.375, 0], ["O", "16k", 0.141, 0.1411, 0.1599]], "relaxed_in": "r²SCAN+U (U = 1 eV on V)", "starting_structure": "a calculated one from the Materials Project"}, "ground_state": {"method": "r²SCAN+U", "program": "dft", "energy_above_hull_meV_per_atom": 50, "magnetic_order": "ferromagnetic", "kind_of_order_is_decided_in_this_method": false}, "notes_on_the_results": {"notes": ["The second strongest line, at 982 cm⁻¹, is 96% as strong as the strongest, so a small error could make them change places. No line or strength counts as a value, since the structure is unstable.", "The Born charges, as means over directions and each element's atoms, are 1.07 for Li, 3.77 for V, 3.57 for P and −1.81 for O. A line's dipole needn't follow from the mean Born charges, since their principal values run from 2.81 to 4.94 for V, from 2.85 to 4.50 for P and from −4.39 to −1.12 for O.", "An imaginary frequency means that in r²SCAN+U the crystal would distort along that vibration. Moving the atoms along the vibration at 112i cm⁻¹ would lower the space group to Iba2.", "The remaining notes are on the crystal's structure and ground state.", "The crystal's structure is within 0.1 Å of space group I4/mcm.", "The crystal's relaxation began in space group I4/mcm with 34 atoms in the primitive cell, and didn't keep that symmetry.", "The magnetic order is undecided, since the lowest states are too close to rank with confidence."]}, "run_times": {"this_property": ["r²SCAN+U finite-difference Γ-point phonons with their ground state (34 atoms, 4×4×4 k-mesh, spin-polarised): 6.9 min on 16 vCPUs (AMD EPYC).", "r²SCAN+U single point with Berry-phase polarisation, 31 runs (34 atoms, 5×5×5 k-mesh, spin-polarised): 18 s to 3.2 min each on 16 vCPUs, summing to 45 min.", "HSE06 single point (34 atoms, 3×3×3 k-mesh, spin-polarised): 4.8 min on 16 vCPUs (Intel Xeon).", "HSE06 DFPT permittivity and Born charges with their ground state (34 atoms, 3×3×3 k-mesh, further k-points of its own for the field's response, spin-polarised): 12 min on 32 vCPUs (Intel Xeon).", "Together these used 21 vCPU-hours."]}}